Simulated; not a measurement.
{"formula": "CoNi2Pt4Cu", "space_group": "P4mm", "property": "magnetic ground state among collinear orders", "method": {"name": "r²SCAN", "program": "dft", "known_error": "On metals of V to Ni other than oxides and halides in our tests, it told rightly whether a magnet has a net moment or is an antiferromagnet in 82 of 96, made strong magnets' net moments 14% too large on average, and gave moments to 13 of 22 that have no magnetic order. Its competing phases and elements may have used any of our builds. Put on one zero, their energies agreed within 0.13 meV per atom in nine of ten, but about one magnetic run in fifty ended in another state."}, "notes": ["The moments are spins alone, and a site's is that within a sphere whose radius is about 0.4 of its atom's shortest bond.", "A label such as Ni1 counts that element's sites, in the structure's order.", "The values with spin–orbit coupling rest on a further run, with no atom moved and the spins started along c. All the others leave it out.", "Moments that are too large can reverse the polarisation's sign, as they do in iron.", "r²SCAN puts the magnetic metals Cr, Fe and Co too low in energy beside many of their compounds, so one that has been made can seem unstable, most of all where that element is among its competing phases.", "In our tests r²SCAN made most magnetic metals' net moments too large, a few by over half. A weak moment can be several times too large, and even a large one may not be real."], "caution": "Some of these results are doubtful; see the notes after them.", "values": {"magnetic_order": "ferromagnetic", "kind_of_order_is_decided_in_this_method": true, "net_moment_μB_per_formula_unit": 5.26, "magnetisation_T": 0.58, "site_moments_μB": {"Co": 2.23, "Ni1": 0.96, "Ni2": 1.02, "Pt1": 0.38, "Pt2": 0.4, "Pt3": 0.25, "Pt4": 0.28, "Cu": 0.05}, "spin_polarisation_at_fermi_level_percent": -58, "with_spin_orbit": {"sizes_of_spin_moments_μB": {"Co": 2.2, "Ni": 0.94, "Pt": {"from": 0.23, "to": 0.38}}, "net_spin_moment_μB_per_formula_unit": 5.07}, "without_it_on_the_same_k_points": {"sizes_of_spin_moments_μB": {"Co": 2.21, "Ni": 0.95, "Pt": {"from": 0.23, "to": 0.39}}, "net_spin_moment_μB_per_formula_unit": 5.08}, "list_of_orders": [{"order": "parallel spins", "energy_meV_per_magnetic_atom": 0}, {"order": "spins opposed in none of the Co–Co pairs at 2.71 Å, none of the Ni1–Ni2 pairs at 3.57 Å, none of the Co–Ni1 pairs at 3.64 Å and all of the Co–Ni2 pairs at 7.23 Å", "energy_meV_per_magnetic_atom": 7.2}, {"order": "spins opposed in none of the Co–Co pairs at 2.71 Å, none of the Ni1–Ni2 pairs at 3.57 Å, all of the Co–Ni1 pairs at 3.64 Å and none of the Co–Ni2 pairs at 7.23 Å", "energy_meV_per_magnetic_atom": 18.1}, {"order": "Co opposed to Ni (spins opposed in none of the Co–Co pairs at 2.71 Å, none of the Ni1–Ni2 pairs at 3.57 Å, all of the Co–Ni1 pairs at 3.64 Å and all of the Co–Ni2 pairs at 7.23 Å)", "energy_meV_per_magnetic_atom": 29}, {"order": "spins opposed in all of the Co–Co pairs at 2.71 Å, all of the Ni1–Ni2 pairs at 3.57 Å, all of the Co–Ni1 pairs at 3.64 Å and none of the Co–Ni2 pairs at 7.23 Å", "energy_meV_per_magnetic_atom": 49}]}, "structure": {"cell": {"a": 2.711, "c": 14.436}, "sites": [["Co", "1a", 0, 0, 0], ["Ni", "1a", 0, 0, 0.2518], ["Ni", "1a", 0, 0, 0.4989], ["Pt", "1b", 0.5, 0.5, 0.1264], ["Pt", "1b", 0.5, 0.5, 0.3758], ["Pt", "1b", 0.5, 0.5, 0.6211], ["Pt", "1b", 0.5, 0.5, 0.8761], ["Cu", "1a", 0, 0, 0.748]], "relaxed_in": "r²SCAN", "starting_structure": "a calculated one, made by putting other elements into a structure from the Materials Project or the Crystallography Open Database and relaxing it with the learned potential PET-OMat"}, "ground_state": {"method": "r²SCAN", "program": "dft", "energy_above_hull_meV_per_atom": 6}, "notes_on_the_results": {"notes": ["By their coarse meshes of k-points, the list's energies can be several meV off.", "The polarisation is averaged over about 0.1 eV, and is negative since it favours the minority spin.", "This is the lowest state found from 27 collinear starts. The list's distances and energies, per Co or Ni atom, are from rougher runs with fewer k-points, on the structure relaxed from parallel spins. With the full k-points, and relaxed only where that promised a gain, the best other state lies 8.0 meV per Co or Ni atom higher. The list leaves out further states, from +18.8 up."]}}